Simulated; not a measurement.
{"formula": "CaScO(BO3)", "space_group": "Pnma", "property": "surface energy and band edges", "of": {"face": "(2 1 0)", "termination": "3 O, with OB at 0.37 Å beneath it as cut"}, "method": {"name": "r²SCAN on a slab, with HSE06 for the band edges that are marked so", "program": "dft", "known_error": "In our tests on ten faces, ionisation energies were on average 0.4 eV off in HSE06 and 0.8 in r²SCAN, and up to 1.1 and 1.7 too low (MgO), and seven faces' affinities 0.3 and 0.4 eV off on average, and up to 0.9 and 1.2; the surface energy is untested."}, "notes": ["The band edges are the crystal's own, and leave out the face's states in the gap.", "The cut breaks 7.0 Ca–O (2.31 to 2.41 Å) and 7.0 Sc–O (2.07 to 2.24 Å) bonds per nm², for the two new faces together.", "The slab is bare and stoichiometric. A learned potential (PET-OMat) chose its cut and starting positions, from which r²SCAN relaxed it, with its middle held. A reconstruction may have been missed.", "The remaining notes are on the crystal's structure and ground state.", "The gap in r²SCAN is typically 20 to 30% too narrow, by our tests."], "values": {"surface_energy_J_per_m2": 0.77, "ionisation_energy_eV": 6.06, "electron_affinity_eV": 1.23, "ionisation_energy_hse06_eV": 6.85, "electron_affinity_hse06_eV": 0.66, "gap_at_face_eV": 4.7, "filled_surface_states_above_valence_top_eV": 0.13, "tensile_surface_stress_averaged_over_directions_N_per_m": 0.8, "outer_atoms_move_out_from_slab_middle_A": {"O": {"least": -0.36, "greatest": 0.04}}}, "structure": {"cell": {"a": 10.273, "b": 3.349, "c": 9.386}, "sites": [["Ca", "4c", 0.089, 0.25, 0.1563], ["Sc", "4c", 0.1085, 0.25, 0.5733], ["B", "4c", 0.1967, 0.25, 0.8649], ["O", "4c", 0.0028, 0.25, 0.3839], ["O", "4c", 0.0636, 0.25, 0.8751], ["O", "4c", 0.2577, 0.25, 0.7339], ["O", "4c", 0.2682, 0.25, 0.9897]], "relaxed_in": "r²SCAN", "starting_structure": "a measured one from the Crystallography Open Database", "slab": {"atoms": 168, "thickness_A": 16.8, "surface_cell": {"a": 9.39, "b": 12.26, "gamma": 90.0}}}, "ground_state": {"method": "r²SCAN", "program": "dft", "energy_above_hull_meV_per_atom": 0, "magnetic_order": "none"}, "run_times": {"this_property": ["The learned potential PET-OMat, first guess at the structure, which DFT may not use (28 atoms): 10 s on 4 vCPUs (AMD EPYC).", "The learned potential PET-OMat, screening and relaxations of candidate slabs, 4 runs: from 2.5 min (at most 128 atoms, 1 face) to 14 min (at most 128 atoms, 13 faces) on 16 vCPUs, summing to 34 min.", "r²SCAN relaxation in a fixed cell (112 atoms, 4 k-points, cell with vacuum, 6 steps): 85 s on 16 vCPUs (AMD EPYC).", "r²SCAN single point (112 atoms, 6 k-points, cell with vacuum): 48 s on 16 vCPUs (AMD EPYC).", "r²SCAN single point, 3 runs (28 atoms): from 9 s (54 k-points) to 32 s (48 k-points) on 4 vCPUs, summing to 68 s.", "r²SCAN relaxation in a fixed cell, 7 runs (4 k-points, cell with vacuum): from 56 s (112 atoms, 8 steps) to 97 s (168 atoms, 7 steps) on 16 vCPUs (AMD EPYC), summing to 9.4 min.", "r²SCAN single point, 11 runs (cell with vacuum): from 22 s (112 atoms, 2 k-points) to 1.9 min (168 atoms, 6 k-points) on 16 vCPUs (AMD EPYC), summing to 10 min.", "r²SCAN single point with band energies, 4 runs (168 atoms, 6 k-points, cell with vacuum): from 2.7 min to 4.4 min (both of those: bands at 12 k-points) on 16 vCPUs (AMD EPYC), summing to 13 min.", "r²SCAN single point with band energies, 2 runs (28 atoms, 24 k-points, bands at 1 k-point): 12 to 13 s each on 4 vCPUs (AMD EPYC).", "HSE06 single point (28 atoms, 24 k-points): 10 s on 16 vCPUs (AMD EPYC).", "HSE06 single point, 4 runs (112 atoms, cell with vacuum): from 98 s (2 k-points) to 3.2 min (4 k-points) on 16 vCPUs (AMD EPYC), summing to 11 min.", "Together these used 21 vCPU-hours.", "These runs were for 4 cuts of its faces together."]}}